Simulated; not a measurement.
{"formula": "Ca6Bi2AsP", "space_group": "P2_1/c", "property": "point defect", "of": {"defect": "C on P's site"}, "method": {"name": "HSE06 supercell at one k-point, with the atoms held where r²SCAN+rVV10 left them after a search in PBEsol, and corrected for its size", "program": "VASP 6.6.1, with our DFT code for the band gap and the permittivities, and pydefect 0.10.1 for the correction", "known_error": "Only two deep acceptors' levels were checked, which were 0.06 and 0.13 eV deeper than measured; it binds localised holes less deeply than our study in r²SCAN, by up to 2 eV in the widest gaps."}, "notes": ["Charges from +3 to −1 were calculated, in a supercell of 60 atoms whose images lie 10.9 Å apart. There, at one mean-value k-point, away from Γ, VASP relaxed 17 defect structures with PBEsol, and then, with r²SCAN+rVV10, the best at each charge that the defect held. A relaxation stops, often at its first step in the second functional, once it is predicted to gain under 4 meV more in the first or 8 meV in the second, and that gain is counted. One that runs out of steps may have up to 50 meV left. The size correction (after Kumagai and Oba) uses a static permittivity of 17 to 25 by axis.", "Only the nearest neighbours are listed, so longer bonds may be left out.", "The remaining notes are on the crystal's structure and ground state.", "Without spin–orbit coupling, the gap in r²SCAN+rVV10 of a compound of Pb, Bi or Po can be far wider than the real one, as it is in PbTe and Bi₂Te₃.", "With spin–orbit coupling a gap in r²SCAN+rVV10 is usually too narrow, so it needn't be nearer the real one than the gap without."], "values": {"host_band_gap_eV": 1.37, "stable_charges": [0, -1], "further_charges_may_be_stable": true, "transition_levels": [{"charges": "0/-1", "above_valence_band_eV": 0.61, "below_conduction_band_eV": 0.76}]}, "structure": {"cell": {"a": 7.514, "b": 7.875, "c": 13.065, "beta": 125.12}, "sites": [["Ca", "4e", 0.1447, 0.0444, 0.2525], ["Ca", "4e", 0.2504, 0.6944, 0.054], ["Ca", "4e", 0.3635, 0.1993, 0.0547], ["Bi", "4e", 0.2678, 0.0653, 0.7499], ["As", "2a", 0, 0, 0], ["P", "2d", 0.5, 0, 0.5]], "relaxed_in": "r²SCAN+rVV10", "starting_structure": "a calculated one from the Alexandria database"}, "ground_state": {"method": "r²SCAN+rVV10", "program": "our DFT code", "energy_above_hull_meV_per_atom": 6, "magnetic_order": "none"}, "notes_on_the_results": {"notes": ["VASP then ran HSE06 on three of the defect's structures and on the perfect cell, with the atoms held. Those are the states that were stable in r²SCAN or might become so, and the hybrid hasn't tested any other charge. The valence-band top is the perfect cell's highest level, moved by r²SCAN's step from its k-point to the true top, and the gap of 1.4 eV is HSE06's by our DFT code. These values leave out spin–orbit coupling, which narrows the ground state's gap by 0.28 eV.", "As the Fermi level rises through the gap, the defect's charge goes from 0 to −1. (0/−1) lies 0.61 eV above the valence-band top and 0.76 eV below the conduction-band bottom. No positive state was found to be stable in the gap (but no starting structure put a second hole into the first one's distortion).", "Counting from the valence-band top, the study from r²SCAN+rVV10's energies, in the same gap, has (0/−1) at 0.62 eV. That study's energy at a charge of 0 isn't plain r²SCAN's, whose self-interaction tends to spread a carrier. The trapped hole's energy is taken from its orbital, as calculated in the same structure without that carrier.", "At a charge of −1, it has 6 Ca at 2.52 to 2.57 Å, where P had 6 Ca at 2.79 to 2.83 Å. At a charge of 0, with one unpaired electron and 66% of the atoms' spin on one C, it has 6 Ca at 2.55 to 2.67 Å, where P had 6 Ca at 2.79 to 2.83 Å.", "With self-interaction taken out, the study in r²SCAN traps a hole 0.62 eV from the valence-band top, at a charge of 0. Methods can differ by half an eV or more on such a carrier, even on one structure."]}, "run_times": {"this_property": ["Our DFT code, r²SCAN single point (20 atoms, 18 k-points): 19 s on 4 vCPUs (AMD EPYC).", "Our DFT code, r²SCAN single point (20 atoms, 72 k-points): 20 s on 16 vCPUs (AMD EPYC).", "Our DFT code, r²SCAN single point with band energies (20 atoms, 18 k-points, bands at 53 k-points): 23 s on 16 vCPUs (AMD EPYC).", "Our DFT code, r²SCAN single point with band energies (20 atoms, 18 k-points, bands at 5 k-points): 26 s on 4 vCPUs (AMD EPYC).", "Our DFT code, HSE06 single point (20 atoms, 24 k-points): 3.4 min on 32 vCPUs (Intel Xeon).", "Our DFT code, r²SCAN single point with band energies (20 atoms, 36 k-points, bands at 4 k-points): 7 s on 16 vCPUs (AMD EPYC).", "Our DFT code, r²SCAN DFPT Γ-point phonons, permittivity and Born charges with their ground state (20 atoms, 36 k-points, further k-points of its own for the field's response): 4.8 min on 16 vCPUs (Intel Xeon).", "pydefect, finite-size charge corrections, 28 runs: 1 to 4 s each on 4 vCPUs, summing to 63 s.", "Its runs, timed or not, include those on the perfect crystal, and the semilocal search for the defect's structures."]}}